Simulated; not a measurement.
{"formula": "SrMgNiGa", "space_group": "R3m", "property": "orbital make-up of the electronic states", "method": {"name": "r²SCAN, with Löwdin's projections of the states", "program": "our DFT code", "known_error": "In our tests on 61 crystals, our DFT code and VASP agreed within 0.05 eV on a centre and 1 point on a share nine times in ten, but another choice of orbitals often changes a share by 10 to 60% of itself, and typically moves a centre by 0.1 eV, or by 0.3 for an early metal's d and 0.7 for a metal's p."}, "notes": ["Our DFT code projects the states on free atoms' orbitals, made orthogonal by Löwdin's method, and our own script averages over energy, so counts and shares are approximate.", "A shell's centre is the mean energy of the middle 80% of its filled states, over all its element's atoms, and its marks are the means around their 10% and 90% points. Its count includes its share of the bonds, so a formally empty shell has one too.", "Energies are from the Fermi level, and states are counted down to −12 eV, or −17 for Ga 4s and Ga 4p. A shell may have gaps between its marks, so its centre is a mean and needn't be a level. Weight in a distant band can pull a mark far out, and the centre too.", "Densities of states are of both spins, and are converged to about 5%, except beside narrow peaks and in dips. Those at the Fermi level are averaged over about 0.1 eV, so beside a steep edge they take in its tail.", "The rest of the states lies in shells that aren't named, such as most elements' outer s, or in no orbital, as between the atoms. Most metals' empty p shells aren't projected on, so their neighbours' counts and shares take in part of that weight.", "The empty d shell of Sr is projected on for the shares, and not for the counts.", "The d shell of Sr is wide enough to take in part of the neighbours' states, so its weight at the Fermi level can be too high."], "structure": {"cell": {"a": 4.286, "c": 17.542}, "sites": [["Sr", "3a", 0, 0, 0], ["Mg", "3a", 0, 0, 0.1861], ["Ni", "3a", 0, 0, 0.4639], ["Ga", "3a", 0, 0, 0.7914]], "relaxed_in": "r²SCAN", "starting_structure": "a calculated one from the Alexandria database"}, "values": {"filled_shells": {"Ni 3d": {"electrons_per_atom": 9.0, "centre_eV": -1.61, "lower_mark_eV": -2.5, "upper_mark_eV": -1.0}, "Ga 4s": {"electrons_per_atom": 1.6, "centre_eV": -6.53, "lower_mark_eV": -8.0, "upper_mark_eV": -2.5}, "Ga 4p": {"electrons_per_atom": 3.2, "centre_eV": -2.3, "lower_mark_eV": -4.1, "upper_mark_eV": -0.4}}, "states_at_the_fermi_level_per_eV_per_atom": 0.51, "mean_states_per_eV_per_atom_in_ranges_from_the_fermi_level": {"−1.5 to 0 eV": 1.04, "−0.3 to 0 eV": 0.58, "0 to 0.3 eV": 0.49, "0 to 1.5 eV": 0.58}, "shares_at_the_fermi_level_percent": {"Ga 4p": 28, "Ni 3d": 27, "Sr 4d": 25, "Ga 4s": 3, "the rest": 17}, "states_at_the_fermi_level_per_eV_per_atom_of_its_element": {"Sr 4d": 0.51, "Ni 3d": 0.54, "Ga 4s": 0.052, "Ga 4p": 0.57}}, "ground_state": {"method": "r²SCAN", "program": "our DFT code", "energy_above_hull_meV_per_atom": 113, "magnetic_order": "none"}, "notes_on_the_results": {"notes": ["Within 1.5 eV of the Fermi level the density of states, per eV and atom and averaged over about 0.1 eV, is highest (4.30) at the lower end of that range. Within 1.5 eV of the Fermi level it is lowest (0.38) at the upper end of that range."]}, "run_times": {"this_property": ["Our DFT code, r²SCAN single point with density of states, 2 runs (4 atoms, 10×10×10 k-mesh, 18×18×18 k-mesh for the density of states): 16 to 20 s each on 16 vCPUs (AMD EPYC).", "Of these, the runs added for the analysis of the shells (methods run: r²SCAN) used 4.3 vCPU-minutes.", "Of these, the runs added for the analysis of the Fermi level (methods run: r²SCAN) used 5.3 vCPU-minutes.", "A calculation may also rest on runs that weren't added for it."]}}